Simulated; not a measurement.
{"formula": "Co5RhTe12", "space_group": "C2/m", "property": "orbital make-up of the electronic states", "method": {"name": "r²SCAN+rVV10, with Löwdin's projections of the states", "program": "our DFT code", "known_error": "In our tests on 61 crystals, our DFT code and VASP agreed within 0.05 eV on a centre and 1 point on a share nine times in ten, but another choice of orbitals often changes a share by 10 to 60% of itself, and typically moves a centre by 0.1 eV, or by 0.3 for an early metal's d and 0.7 for a metal's p."}, "notes": ["Our DFT code projects the states on free atoms' orbitals, made orthogonal by Löwdin's method, and our own script averages over energy, so counts and shares are approximate.", "A shell's centre is the mean energy of the middle 80% of its filled states, over all its element's atoms, and its marks are the means around their 10% and 90% points. Its count includes its share of the bonds, so a formally empty shell has one too.", "Energies are from the Fermi level, and states are counted down to −12 eV, or −17 for Te 5s and Te 5p. A shell may have gaps between its marks, so its centre is a mean and needn't be a level. Weight in a distant band can pull a mark far out, and the centre too.", "Densities of states are of both spins, and are converged to about 5%, except beside narrow peaks and in dips. Those at the Fermi level are averaged over about 0.1 eV, so beside a steep edge they take in its tail.", "The rest of the states lies in shells that aren't named, such as most elements' outer s, or in no orbital, as between the atoms. Most metals' empty p shells aren't projected on, so their neighbours' counts and shares take in part of that weight.", "These states are calculated without spin–orbit coupling, which would split Te 5p."], "structure": {"cell": {"a": 6.477, "b": 11.2, "c": 11.779, "beta": 100.57}, "sites": [["Co", "2a", 0, 0, 0], ["Co", "4g", 0, 0.3321, 0], ["Co", "4h", 0, 0.1666, 0.5], ["Rh", "2d", 0, 0.5, 0.5], ["Te", "4i", 0.1149, 0, 0.3805], ["Te", "4i", 0.2951, 0, 0.8852], ["Te", "8j", 0.133, 0.3274, 0.3805], ["Te", "8j", 0.206, 0.1664, 0.1159]], "relaxed_in": "r²SCAN+rVV10", "starting_structure": "a calculated one from the Alexandria database"}, "values": {"filled_shells": {"Co 3d": {"electrons_per_atom": 8.0, "centre_eV": -1.61, "lower_mark_eV": -3.5, "upper_mark_eV": -0.6}, "Rh 4d": {"electrons_per_atom": 8.4, "centre_eV": -2.72, "lower_mark_eV": -4.9, "upper_mark_eV": -1.0}, "Te 5s": {"electrons_per_atom": 1.9, "centre_eV": -11.45, "lower_mark_eV": -12.8, "upper_mark_eV": -7.6}, "Te 5p": {"electrons_per_atom": 4.1, "centre_eV": -3.23, "lower_mark_eV": -5.5, "upper_mark_eV": -0.8}}, "states_at_the_fermi_level_per_eV_per_atom": 0.45, "mean_states_per_eV_per_atom_in_ranges_from_the_fermi_level": {"−1.5 to 0 eV": 1.32, "−0.3 to 0 eV": 0.51, "0 to 0.3 eV": 0.4, "0 to 1.5 eV": 0.41}, "shares_at_the_fermi_level_percent": {"Te 5p": 57, "Co 3d": 35, "Rh 4d": 3, "Te 5s": 2, "the rest": 3}, "states_at_the_fermi_level_per_eV_per_atom_of_its_element": {"Co 3d": 0.56, "Rh 4d": 0.26, "Te 5s": 0.01, "Te 5p": 0.38}}, "ground_state": {"method": "r²SCAN+rVV10", "program": "our DFT code", "energy_above_hull_meV_per_atom": 42, "magnetic_order": "none"}, "notes_on_the_results": {"notes": ["Within 1.5 eV of the Fermi level the density of states, per eV and atom and averaged over about 0.1 eV, is highest (2.45) at −1.10 eV. It stays above half of that from −1.38 to −0.58 eV. Within 1.5 eV of the Fermi level it is lowest (0.27) at +0.75 eV."]}, "run_times": {"this_property": ["Our DFT code, r²SCAN+rVV10 single point with density of states (18 atoms, 147 k-points, 864-point k-mesh for the density of states): 3.3 min on 16 vCPUs (Intel Xeon)."]}}